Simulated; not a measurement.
{"formula": "Zn2MoO4(TeO3)", "space_group": "P2_1", "property": "the band gap in LAK, TASK, mTASK or HLE17, semilocal stand-ins for a hybrid", "method": {"name": "a meta-GGA made for gaps, starting from the crystal as relaxed in r²SCAN", "program": "VASP 6.6.1", "settings": {"functional": "mTASK"}, "run_in": "mTASK", "in_general": "Each meta-GGA is self-consistent on the ground state's structure and magnetic order, without spin–orbit coupling. In our tests against measured gaps, mean errors for s–p semiconductors and wide-gap insulators were: TASK +0.1 and −0.5 eV, mTASK +0.4 and +0.5, LAK −0.2 and −2.4, HLE17 −0.3 and −1.7, and r²SCAN −0.6 and −2.5. All were low for oxides with empty d shells, and TASK averaged −0.7 in oxides and fluorides. VASP gives the levels, and our own scripts find the band edges. Any check in GPAW calls Libxc through a wrapper of our own for LAK and HLE17, and makes some of its PAW files afresh."}, "structure": {"cell": {"a": 5.163, "b": 8.43, "c": 7.267, "beta": 99.53}, "sites": [["Zn", "2a", 0.0233, 0, 0.2616], ["Zn", "2a", 0.4476, 0.176, 0.9859], ["Mo", "2a", 0.4227, 0.67, 0.4832], ["Te", "2a", 0.0141, 0.8886, 0.8574], ["O", "2a", 0.1882, 0.346, 0.954], ["O", "2a", 0.2057, 0.6972, 0.8689], ["O", "2a", 0.2212, 0.5204, 0.5522], ["O", "2a", 0.2454, 0.8484, 0.4473], ["O", "2a", 0.2522, 0.9891, 0.0487], ["O", "2a", 0.2872, 0.1935, 0.3453], ["O", "2a", 0.4966, 0.1096, 0.7337]], "relaxed_in": "r²SCAN", "starting_structure": "a measured one from the Crystallography Open Database"}, "values": {"band_gap_in_mTASK_in_eV": 4.29, "excess_of_the_least_direct_gap_over_the_band_gap_in_mTASK_in_eV": 0.04}, "notes_on_the_results": {"notes": ["Band gap in mTASK, by VASP, on the structure that r²SCAN gave: 4.29 eV, indirect, from a point near k = (0, 0.33, 0) to Γ. At their nearest, the two edges' k-points lie 0.25 Å⁻¹ apart. The least direct gap is 4.33 eV, at a point near k = (0, 0.24, 0). Here k is in the reciprocal axes of the conventional cell.", "Band gap in r²SCAN itself, by our DFT code in the ground state: 3.82 eV, indirect, from a point near k = (0, 0.33, 0) to Γ."]}, "run_times": {"this_calculation": ["VASP, mTASK ground state and band-edge search (22 atoms, 36 k-points): 9.4 min on 16 vCPUs (AMD EPYC)."]}}